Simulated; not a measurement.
{"formula": "LaMn3Cr4O12", "space_group": "Im-3", "property": "band gap", "method": {"name": "HSE06, without phonons or spin–orbit coupling", "program": "dft", "known_error": "In our tests on 44 magnetic insulators of 3d metals, HSE06 missed the measured gap, mostly an edge of absorption, by 0.7 eV on average, and was usually too wide."}, "notes": ["Whether the gap is direct is judged in the zone of the magnetic cell, which is twice as large as the crystal's primitive cell and folds its bands.", "Excitations within a partly filled d shell can absorb light far below this gap.", "The remaining notes are on the crystal's structure and ground state.", "r²SCAN+U can choose the wrong magnetic order, or give one to a crystal that really has none."], "structure": {"cell": {"a": 7.409}, "sites": [["La", "2a", 0, 0, 0], ["Mn", "6b", 0, 0.5, 0.5], ["Cr", "8c", 0.25, 0.25, 0.25], ["O", "24g", 0, 0.1772, 0.3098]], "relaxed_in": "r²SCAN+U (U = 1.7 eV on Mn and 1 eV on Cr)", "starting_structure": "a calculated one from the Materials Project"}, "values": {"band_gap_eV": 3.31, "gap_type": "direct", "least_direct_gap_eV": 3.31, "sizes_of_the_largest_moments_within_atomic_spheres_μB": {"Mn": 3.37, "Cr": 2.41}}, "ground_state": {"method": "r²SCAN+U", "program": "dft", "energy_above_hull_meV_per_atom": 0, "band_gap_eV": 1.87, "magnetic_order": "antiferromagnetic"}, "run_times": {"this_property": ["HSE06 single point with band energies (40 atoms, 3×3×3 k-mesh, bands at 3 k-points, spin-polarised): 89 s on 32 vCPUs (AMD EPYC)."]}}